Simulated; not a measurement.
{"formula": "Pt2CoAl", "space_group": "I4/mmm", "property": "electric field gradients and quadrupole couplings", "method": {"name": "r²SCAN", "program": "dft", "known_error": "These runs use the DFT code's usual PAW data, as the ground state did."}, "notes": ["The gradients are for atoms at rest. Vzz is the tensor's principal value of largest size. A coupling is the size of eQVzz/h, for the isotope's tabulated quadrupole moment Q (Stone, IAEA, INDC(NDS)-0833, 2021).", "Spin–orbit coupling is left out, which can move the gradients at and beside Pt. In our tests it moved some heavy elements' by next to nothing, and Bi's in Bi₂Se₃ by over half.", "We haven't compared a gradient at Pt with measurement, so the known error doesn't cover it.", "The gradients are those of the magnetic state, whose order, uneven filling of the orbitals or slight distortion can give a site a gradient or an asymmetry that the structure's symmetry forbids. Where it makes a site's atoms differ, the largest is given. An NQR line leaves out the hyperfine field of that order, which would split it.", "The remaining notes are on the crystal's structure and ground state.", "r²SCAN puts the magnetic metals Cr, Fe and Co too low in energy beside many of their compounds, so one that has been made can seem unstable, most of all where that element is among its competing phases.", "r²SCAN can give a metal moments that are too large, or that the real one lacks, and can choose the wrong order."], "caution": "Some of these results are doubtful; see the notes after them.", "values": {"sites": {"Pt": {"Vzz_1e21_V_per_m2": 15.2, "asymmetry": 0.0, "Vzz_axis": "along c"}, "Co": {"Vzz_1e21_V_per_m2": -1.79, "asymmetry": 0.0, "isotope": "59Co", "quadrupole_coupling_size_MHz": 18.2, "highest_NQR_line_MHz": 3.89}, "Al": {"Vzz_1e21_V_per_m2": -0.52, "asymmetry": 0.0, "isotope": "27Al", "quadrupole_coupling_size_MHz": 1.86, "highest_NQR_line_MHz": 0.557}}}, "structure": {"cell": {"a": 3.922, "c": 7.172}, "sites": [["Pt", "4d", 0, 0.5, 0.25], ["Co", "2a", 0, 0, 0], ["Al", "2b", 0, 0, 0.5]], "relaxed_in": "r²SCAN", "starting_structure": "a calculated one from the Alexandria database"}, "ground_state": {"method": "r²SCAN", "program": "dft", "energy_above_hull_meV_per_atom": 7, "magnetic_order": "ferromagnetic"}, "notes_on_the_results": {"notes": ["By Löwdin's projections in the DFT code, Pt's d orbitals hold 9.04 electrons, and dxy + dx²−y² − (dxz + dyz)/2 − dz² is −0.05, with z along the axis of Vzz. These counts move charge from anions to cations, so they compare only between sites with like neighbours, and to about 0.03 electron. A positive imbalance makes Vzz more positive, but uneven p orbitals, which aren't counted, often outweigh it.", "The gradient at Pt is what is left of large parts that cancel.", "At Co and Al, a coarser mesh of k-points may change the gradient by up to a quarter, or by 0.04 × 10²¹ V/m² where it is small."]}, "run_times": {"this_property": ["r²SCAN single point with electric field gradients (4 atoms, 18,432 k-points, spin-polarised): 75 s on 16 vCPUs (Intel Xeon).", "r²SCAN single point with electric field gradients on a coarser k-mesh as a check (4 atoms, 7,776 k-points, spin-polarised): 69 s on 4 vCPUs (Intel Xeon).", "r²SCAN single point (4 atoms, 3,888 k-points, spin-polarised): 2.2 min on 4 vCPUs (Intel Xeon).", "Together these used 33 vCPU-minutes."]}}